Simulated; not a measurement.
{"formula": "AcScF6", "space_group": "R-3", "property": "point defect", "of": {"defect": "F vacancy"}, "method": {"name": "HSE06 supercell at one k-point, with the atoms held where r²SCAN left them after a search in PBEsol, and corrected for its size", "program": "VASP 6.6.1, with our DFT code for the band gap and the permittivities, and pydefect 0.10.1 for the correction", "known_error": "Seven anion vacancies' levels were 0.5 eV from measured ones on average."}, "notes": ["Charges from +1 to −1 were calculated, in a supercell of 48 atoms whose images lie 10.6 Å apart. There, at one mean-value k-point, away from Γ, VASP relaxed seven defect structures with PBEsol, and then, with r²SCAN, the best at each charge that the defect held. A relaxation stops, often at its first step in the second functional, once it is predicted to gain under 4 meV more in the first or 8 meV in the second, and that gain is counted. One that runs out of steps may have up to 50 meV left. The size correction (after Kumagai and Oba) uses a static permittivity of 6.7 to 7.2 by axis.", "The remaining notes are on the crystal's structure and ground state.", "The gap of a halide in r²SCAN is typically 25 to 35% too narrow, by our tests."], "caution": "Some of these results are doubtful; see the notes after them.", "structure": {"cell": {"a": 6.074, "c": 15.434}, "sites": [["Sc", "3a", 0, 0, 0], ["Ac", "3b", 0, 0, 0.5], ["F", "18f", 0.0327, 0.4415, 0.7424]], "relaxed_in": "r²SCAN", "starting_structure": "a calculated one from the Alexandria database"}, "values": {"host_band_gap_eV": 9.04, "stable_charges": [1, 0, -1], "transition_levels": [{"charges": "+1/0", "above_valence_band_eV": 7.37, "below_conduction_band_eV": 1.67}, {"charges": "0/-1", "above_valence_band_eV": 8.31, "below_conduction_band_eV": 0.73}]}, "ground_state": {"method": "r²SCAN", "program": "our DFT code", "energy_above_hull_meV_per_atom": 115, "magnetic_order": "none"}, "notes_on_the_results": {"notes": ["VASP then ran HSE06 on three of the defect's structures and on the perfect cell, with the atoms held. Those are the states that were stable in r²SCAN or might become so, and the hybrid hasn't tested any other charge. The valence-band top is the perfect cell's highest level, moved by r²SCAN's step from its k-point to the true top, and the gap of 9.0 eV is HSE06's by our DFT code. These values leave out spin–orbit coupling, which narrows the ground state's gap by 0.09 eV.", "As the Fermi level rises through the gap, the defect's charge goes from +1 to 0, then −1. (+1/0) lies 7.37 eV above the valence-band top and 1.67 eV below the conduction-band bottom. (0/−1) lies 8.31 eV above the valence-band top and 0.73 eV below the conduction-band bottom.", "Counting from the valence-band top, the study from r²SCAN's energies, in the same gap, has (+1/0) at 7.26 eV; (0/−1) at 8.24 eV.", "At a charge of +1, its nearest Sc (at first 2.02 Å away) moves about 0.3 Å outwards, and its nearest Ac (at first 2.42 Å away) moves about 0.4 Å outwards. At a charge of 0, with one unpaired electron and 66% of the atoms' spin on one Sc, its nearest Sc (at first 2.02 Å away) moves about 0.1 Å inwards, and its nearest Ac (at first 2.42 Å away) moves about 0.1 Å inwards. At a charge of −1, its nearest Sc (at first 2.02 Å away) moves by under 0.05 Å on average, and its nearest Ac (at first 2.42 Å away) moves about 0.3 Å inwards.", "In the study in r²SCAN, the last electron at a charge of −1 is bound hardly more deeply, if at all, than one that traps itself in the perfect crystal, which gains 1.68 eV with its self-interaction avoided. So it may belong or pass to the host, and that charge may not be stable. HSE06 often makes so wide a gap too narrow, by a few tenths of an eV or, in the widest, by over 2 eV, so levels may lie further from one edge or both than is given, and one just inside the true gap may be missed."]}, "run_times": {"this_property": ["Our DFT code, r²SCAN single point (8 atoms, 4×4×4 k-mesh): 4 s on 4 vCPUs (AMD EPYC).", "Our DFT code, HSE06 single point with band energies (8 atoms, 3×3×3 k-mesh, bands at 4 k-points): 77 s on 16 vCPUs (Intel Xeon).", "Our DFT code, r²SCAN single point with band energies (8 atoms, 5×5×5 k-mesh, bands at 4 k-points): 10 s on 4 vCPUs (AMD EPYC).", "Our DFT code, r²SCAN DFPT Γ-point phonons, permittivity and Born charges with their ground state (8 atoms, 4×4×4 k-mesh): 92 s on 16 vCPUs (Intel Xeon).", "pydefect, finite-size charge corrections, 8 runs: 2 to 3 s each on 4 vCPUs, summing to 21 s.", "Its runs, timed or not, include those on the perfect crystal, and the semilocal search for the defect's structures."]}}